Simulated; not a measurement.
{"formula": "ScCuSn", "space_group": "P6_3mc", "property": "orbital make-up of the electronic states", "method": {"name": "r²SCAN, with Löwdin's projections of the states", "program": "our DFT code", "known_error": "In our tests on 61 crystals, our DFT code and VASP agreed within 0.05 eV on a centre and 1 point on a share nine times in ten, but another choice of orbitals often changes a share by 10 to 60% of itself, and typically moves a centre by 0.1 eV, or by 0.3 for an early metal's d and 0.7 for a metal's p."}, "notes": ["Our DFT code projects the states on free atoms' orbitals, made orthogonal by Löwdin's method, and our own script averages over energy, so counts and shares are approximate.", "A shell's centre is the mean energy of the middle 80% of its filled states, over all its element's atoms, and its marks are the means around their 10% and 90% points. Its count includes its share of the bonds, so a formally empty shell has one too.", "Energies are from the Fermi level, and states are counted down to −12 eV, or −17 for Sc 3d, Sn 5s and Sn 5p. A shell may have gaps between its marks, so its centre is a mean and needn't be a level. Weight in a distant band can pull a mark far out, and the centre too.", "Densities of states are of both spins, and are converged to about 5%, except beside narrow peaks and in dips. Those at the Fermi level are averaged over about 0.1 eV, so beside a steep edge they take in its tail.", "The rest of the states lies in shells that aren't named, such as most elements' outer s, or in no orbital, as between the atoms. Most metals' empty p shells aren't projected on, so their neighbours' counts and shares take in part of that weight.", "The d shell of Sc is wide enough to take in part of the neighbours' states, so its weight in the filled states and at the Fermi level can be too high.", "These states are calculated without spin–orbit coupling, which would split Sn 5p."], "structure": {"cell": {"a": 4.379, "c": 6.893}, "sites": [["Sc", "2a", 0, 0, 0], ["Cu", "2b", "1/3", "2/3", 0.1644], ["Sn", "2b", "1/3", "2/3", 0.7684]], "relaxed_in": "r²SCAN", "starting_structure": "a calculated one from the Materials Project"}, "values": {"filled_shells": {"Sc 3d": {"electrons_per_atom": 1.9, "centre_eV": -2.21, "lower_mark_eV": -5.9, "upper_mark_eV": -0.6}, "Cu 3d": {"electrons_per_atom": 9.7, "centre_eV": -3.66, "lower_mark_eV": -4.2, "upper_mark_eV": -2.8}, "Sn 5s": {"electrons_per_atom": 1.4, "centre_eV": -8.18, "lower_mark_eV": -9.4, "upper_mark_eV": -4.1}, "Sn 5p": {"electrons_per_atom": 3.5, "centre_eV": -2.97, "lower_mark_eV": -5.2, "upper_mark_eV": -1.1}}, "states_at_the_fermi_level_per_eV_per_atom": 0.15, "mean_states_per_eV_per_atom_in_ranges_from_the_fermi_level": {"−1.5 to 0 eV": 0.42, "−0.3 to 0 eV": 0.095, "0 to 0.3 eV": 0.27, "0 to 1.5 eV": 0.58}, "shares_at_the_fermi_level_percent": {"Sc 3d": 66, "Sn 5p": 15, "Cu 3d": 9, "Sn 5s": 1, "the rest": 10}, "states_at_the_fermi_level_per_eV_per_atom_of_its_element": {"Sc 3d": 0.29, "Cu 3d": 0.038, "Sn 5s": 0.003, "Sn 5p": 0.066}}, "ground_state": {"method": "r²SCAN", "program": "our DFT code", "energy_above_hull_meV_per_atom": 18, "magnetic_order": "none"}, "notes_on_the_results": {"notes": ["Within 1.5 eV of the Fermi level the density of states, per eV and atom and averaged over about 0.1 eV, is highest (1.19) at the upper end of that range. Within 1.5 eV of the Fermi level it is lowest (0.085) at −0.20 eV.", "The remaining notes are on the crystal's structure and ground state.", "The crystal lies 18 meV per atom above another structure of this formula, one built by analogy with a form of ScAuSn, in space group F-43m."]}, "run_times": {"this_property": ["Our DFT code, r²SCAN single point with density of states (6 atoms, 405 k-points, 2,890-point k-mesh for the density of states): 44 s on 4 vCPUs (AMD EPYC)."]}}